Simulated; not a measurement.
{"formula": "MgHf2O5", "space_group": "Cmcm", "property": "Seebeck coefficient against doping and temperature", "of": {"carriers": "holes"}, "method": {"name": "Boltzmann equation at a constant relaxation time, on r²SCAN's bands with spin–orbit coupling", "program": "The DFT code and BoltzTraP2 26.3.1", "known_error": "In our only tests with gaps over 1 eV in r²SCAN, on three oxides and TiCoSb, whose gaps reach 2.2 eV, it fell short of all 14 measured coefficients, typically by a third. Our checks add no k-points between the lines that a note describes, so a value can occasionally be off by several times what they show, above all where many bands cross near an edge, as in a supercell."}, "notes": ["Each mass is that of one parabolic band with as many holes and the same conductivity or Seebeck coefficient.", "While one sign of carrier conducts, the coefficient depends on how the relaxation time changes with energy, and not on its length. The second set of values has scattering in proportion to the density of states, which in doped crystals missed measurements by more, nearly always falling short, and sometimes had the wrong sign.", "Doping only moves the Fermi level in the static crystal's bands, which is crude at 10²¹ per cm³. Phonon drag and polarons are left out, and whether the crystal can be so doped or so heated isn't calculated.", "The remaining notes are on the crystal's structure and ground state.", "The gap in r²SCAN is typically 20 to 30% too narrow, by our tests."], "caution": "Some of these results are doubtful; see the notes after them.", "values": {"net_doping_per_cm3": [1e+18, 1e+19, 1e+20, 1e+21], "seebeck_coefficient_microvolt_per_K": {"300 K": [626, 428, 235, 80], "600 K": [720, 522, 326, 147], "900 K": [782, 584, 387, 199]}, "seebeck_coefficient_with_scattering_by_density_of_states_microvolt_per_K": {"300 K": [572, 375, 184, 32], "600 K": [657, 459, 262, 79], "900 K": [712, 514, 316, 125]}, "seebeck_coefficient_by_axis_microvolt_per_K": {"a": {"300 K": [643, 445, 253, 92], "600 K": [781, 583, 389, 227], "900 K": [884, 686, 489, 305]}, "b": {"300 K": [622, 424, 232, 69], "600 K": [713, 514, 318, 141], "900 K": [796, 598, 402, 223]}, "c": {"300 K": [625, 427, 235, 81], "600 K": [718, 520, 324, 143], "900 K": [773, 575, 377, 187]}}, "conductivity_over_relaxation_time_1e18_per_ohm_m_s": {"300 K": [0.022, 0.22, 2.1, 17], "600 K": [0.016, 0.16, 1.6, 13], "900 K": [0.012, 0.12, 1.2, 10]}, "conductivity_over_relaxation_time_by_axis_1e18_per_ohm_m_s": {"a": {"300 K": [0.0023, 0.023, 0.23, 2.2], "600 K": [0.0022, 0.022, 0.22, 2.2], "900 K": [0.0023, 0.023, 0.23, 2.4]}, "b": {"300 K": [0.0056, 0.056, 0.55, 4.2], "600 K": [0.004, 0.04, 0.39, 3.1], "900 K": [0.0029, 0.029, 0.28, 2.5]}, "c": {"300 K": [0.057, 0.57, 5.6, 45], "600 K": [0.043, 0.43, 4.2, 35], "900 K": [0.03, 0.3, 2.9, 25]}}, "fermi_level_below_the_valence_band_top_eV": {"300 K": [-0.12, -0.06, 0.0, 0.11], "600 K": [-0.31, -0.19, -0.07, 0.07], "900 K": [-0.54, -0.36, -0.18, 0.02]}, "conductivity_mass_in_electron_masses": {"300 K": [1.3, 1.3, 1.3, 1.6], "600 K": [1.7, 1.7, 1.8, 2.1], "900 K": [2.4, 2.4, 2.4, 2.8]}, "seebeck_mass_in_electron_masses": {"300 K": [2.8, 2.8, 2.8, 2.8], "600 K": [2.9, 2.9, 2.9, 3.0], "900 K": [3.1, 3.1, 3.1, 3.2]}, "highest_power_factor_over_relaxation_time_1e10_W_per_m_K2_s": {"300 K": 14, "600 K": 29, "900 K": 40}, "doping_at_that_power_factor_per_cm3": {"300 K": 3e+20, "600 K": 8e+20, "900 K": 1e+21}, "seebeck_coefficient_at_that_power_factor_microvolt_per_K": {"300 K": 149, "600 K": 166, "900 K": 199}, "gap_of_these_bands_eV": 5.41}, "structure": {"cell": {"a": 3.953, "b": 10.297, "c": 10.407}, "sites": [["Mg", "4c", 0, 0.1854, 0.25], ["Hf", "8f", 0, 0.1369, 0.5684], ["O", "4c", 0, 0.7717, 0.25], ["O", "8f", 0, 0.0491, 0.1136], ["O", "8f", 0, 0.3063, 0.0672]], "relaxed_in": "r²SCAN", "starting_structure": "a guess, made by putting other elements into another crystal's structure, and relaxing or resizing it with learned potentials"}, "ground_state": {"method": "r²SCAN", "program": "dft", "energy_above_hull_meV_per_atom": 42, "magnetic_order": "none"}, "notes_on_the_results": {"notes": ["The bands have a gap of 5.41 eV, against a gap of 5.42 eV without spin–orbit coupling.", "Within 0.3 eV of their top, the valence bands have maxima at Γ (one valley), at the zone-boundary point k = (0.5, 0.5, 0.5) (one valley, 0.25 eV lower) and at the zone-boundary point k = (0, 1, 0) (one valley, 0.28 eV lower). Here k is in the reciprocal axes of the conventional cell. Valleys with a barrier of under 15 meV between them count as one. Where two bands cross, the interpolation can make the crossing look like a valley.", "The sums count the calculated bands' states within 1.2 eV of the band edges, with BoltzTraP2's limit on the Fermi function's argument (fd._FD_XMAX) set to 60. For the second set, our script finds the mean squared velocity at each energy in bins of 0.005 meV, on up to eight randomly shifted k-meshes.", "BoltzTraP2 interpolated the bands from 658 k-points that symmetry leaves distinct, and misses further points near the edges by about 1 meV. The crystal's lattice planes lie up to 10.4 Å apart, so each k-point near a band edge was put on a line of 12 across the zone, at right angles to those planes. As a check, the sums were repeated with lines of half as many, and with a Fourier series that is smoother from one line to the next, each time with other random shifts. That changes the given tables of Seebeck coefficients and conductivities by 4% or less, with a coefficient's size taken as at least 86 μV/K and at most 500.", "The values without an axis are for grains of all orientations side by side. It can conduct under 5% as well along a as it does at best, so the coefficient there is of little use.", "The highest power factor is sought among the dopings of 10¹⁷ to 10²¹ per cm³ that give the coefficient the carriers' own sign, and leave the Fermi level within 0.5 eV of the gap. At 900 K it is still rising at one of those limits."]}, "run_times": {"this_property": ["r²SCAN+SOC single point with band energies, 5 runs (16 atoms, 48 k-points): from 21 s (bands at 40 k-points) to 4.8 min (bands at 199 k-points) on 16 vCPUs, summing to 9.7 min.", "BoltzTraP2, band interpolation and Boltzmann transport, 3 runs (16 atoms, 17 bands): from 23 s to 29 s (both of those: 658 irreducible k-points) on 4 vCPUs (AMD EPYC), summing to 76 s.", "BoltzTraP2, band interpolation and search for valleys (16 atoms, 17 bands, 266 irreducible k-points): 2 s on 4 vCPUs (Intel Xeon).", "Together these used 2.7 vCPU-hours."]}}